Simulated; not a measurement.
{"material": "amorphous Ag₁₅Ge₉Te₅₆S₂₀", "nominal_atomic_percent": {"Ag": 15.0, "Ge": 9.0, "S": 20.0, "Te": 56.0}, "how_its_cells_were_made": "The learned potential PET-MAD-S 1.6 cooled 6 melts of about 100 atoms (starting temperature 1100 to 1300 K) at 12 to 14 K/ps, under 1 GPa and with its pressure corrected to DFT's, to 45% of their starting temperature, and then to 300 K in a few ps. VASP, in r²SCAN+rVV10 without spin, then relaxed each glass's atoms and volume at 0 K. The melts were cooled under a load, which was chosen to bring six trial glasses near their measured densities. So fast a quench leaves more disorder than a real glass has, and the composition may really crystallise or unmix.", "cell": "Number 4 of 6. One cell's values scatter about the glass's.", "atoms_in_the_cell": {"Ag": 16, "Ge": 9, "S": 20, "Te": 57}, "structure": {"method": "A learned potential's quench, last relaxed in r²SCAN+rVV10 by our DFT code.", "cubic_cell_side_angstrom": 14.436, "positions_angstrom": {"Ag": [[0.85, 3.07, 8.48], [10.41, 2.79, 7.52], [9.84, 7.71, 2.61], [5.02, 9.36, 8.35], [11.63, 5.39, 3.7], [2.33, 6.68, 9.01], [2.56, 9.67, 4.25], [12.28, 13.06, 6.46], [14.13, 0.0, 3.02], [3.19, 12.9, 8.27], [8.23, 9.35, 12.73], [11.55, 1.06, 0.97], [0.03, 6.18, 3.2], [6.25, 4.79, 2.14], [2.99, 5.83, 1.39], [1.74, 1.3, 10.74]], "Ge": [[6.92, 12.39, 14.43], [4.58, 1.81, 8.78], [11.8, 4.82, 11.51], [8.31, 12.6, 3.09], [0.98, 12.72, 0.45], [9.88, 4.31, 0.21], [5.67, 11.84, 5.55], [5.88, 8.08, 5.18], [3.73, 11.82, 14.0]], "S": [[9.6, 6.51, 0.26], [4.9, 3.55, 10.13], [4.48, 9.77, 14.0], [3.8, 0.18, 10.0], [4.65, 13.54, 4.54], [5.27, 13.22, 13.18], [7.22, 14.1, 10.02], [10.18, 3.55, 12.56], [6.92, 8.31, 7.08], [2.99, 12.66, 1.51], [11.4, 13.23, 0.07], [5.44, 11.76, 7.7], [7.87, 12.18, 5.25], [1.95, 7.79, 2.52], [6.69, 13.57, 1.88], [5.15, 10.02, 4.23], [12.8, 13.03, 13.04], [3.24, 2.87, 7.27], [3.96, 4.09, 2.94], [1.79, 12.01, 12.88]], "Te": [[10.87, 12.76, 8.99], [8.38, 1.01, 11.5], [1.34, 9.14, 0.6], [14.35, 13.74, 10.05], [11.96, 3.68, 1.56], [1.5, 3.94, 11.18], [11.67, 5.38, 6.51], [9.89, 6.33, 9.94], [12.37, 6.99, 13.57], [9.09, 3.33, 4.92], [9.98, 0.18, 3.25], [12.44, 3.03, 9.43], [3.41, 7.47, 11.5], [2.6, 14.24, 5.92], [13.85, 10.87, 1.62], [12.32, 0.86, 11.2], [6.83, 9.9, 0.76], [9.04, 12.37, 12.78], [13.41, 2.02, 4.75], [4.44, 5.05, 8.1], [12.54, 10.98, 11.42], [6.77, 0.97, 7.49], [12.46, 8.08, 3.24], [14.28, 0.65, 7.17], [1.33, 12.24, 4.28], [12.41, 8.36, 6.2], [6.72, 1.83, 4.83], [2.76, 1.8, 14.2], [12.15, 8.75, 9.23], [7.56, 6.68, 3.69], [3.93, 1.78, 2.23], [10.11, 9.83, 5.73], [8.2, 5.57, 6.37], [1.51, 10.79, 8.91], [3.77, 6.51, 5.36], [9.26, 10.55, 8.32], [10.06, 0.09, 6.97], [0.98, 3.91, 4.43], [9.46, 10.63, 1.9], [8.47, 4.14, 9.1], [2.47, 8.68, 6.98], [7.32, 11.34, 10.89], [11.97, 12.8, 3.72], [14.04, 6.74, 9.81], [7.83, 2.77, 0.95], [0.33, 7.89, 12.39], [11.04, 9.51, 13.27], [6.49, 2.63, 12.96], [5.81, 6.62, 0.03], [3.8, 5.02, 13.3], [5.87, 7.12, 10.15], [13.95, 3.96, 13.11], [3.64, 10.3, 10.61], [7.74, 6.64, 12.33], [0.11, 5.34, 6.77], [0.19, 0.79, 0.4], [14.12, 11.12, 6.18]]}}, "density": {"method": "The volume that VASP's r²SCAN+rVV10 gave after the learned potential's quench.", "known_error": "It was about 4% under the measured density in 32 chalcogenide glasses and films.", "g_per_cm3": 5.68}, "thermal_conductivity": {"method": "Calculated by the harmonic theory of Allen and Feldman, in r²SCAN+rVV10 without spin, by our plane-wave PAW DFT code. That relaxed the cell's atoms again at its volume, to 0.003 eV/Å, and found its force constants by perturbation theory, at 420 eV and Γ. They were interpolated to 4×4×4 wavevectors. The long-ranged forces of the Born charges are left out in this cell, where the filled and empty levels at that k-point, which may be a defect's, lie within 0.5 eV, and the levels there are smeared by 0.05 eV. A mode's diffusivity sums its couplings to the others by the heat flux, and we gave that sum's delta function a Gaussian's standard deviation of 0.32 meV, which is four spacings of the lower half of the modes. The modes have Bose–Einstein statistics, and the structure is frozen at every temperature. Anharmonicity, the long free paths of sound waves, any electrons' heat and a film's interfaces are left out.", "known_error": "It usually reads low, and it failed its check on changes. For about 35 chalcogenide glasses and films at room temperature, it gave a median of about 0.75 of the measured value, and 0.6 to 1.15 for eight in ten. Most bulk selenides read about 0.7, as did Ge₂Sb₂Te₅, the best-measured film, while one laboratory's films and two Te-rich glasses mostly read high. It followed the changes among bulk Ge–Ga–Se glasses, but among like tellurides it did worse than assuming none. Other temperatures are unchecked, and many such glasses soften or crystallise below 600 K.", "at_300_k_w_per_m_k": 0.146, "along_x_y_and_z_at_300_k_w_per_m_k": [0.15, 0.15, 0.139], "by_temperature_w_per_m_k": {"100 K": 0.137, "150 K": 0.142, "200 K": 0.145, "250 K": 0.146, "300 K": 0.146, "400 K": 0.147, "500 K": 0.147, "600 K": 0.147}}, "run_times": ["r²SCAN+rVV10 relaxation, perturbation theory and Allen–Feldman sums in our DFT code (102 atoms): 3,544 s on 16 vCPUs (AMD EPYC)."]}